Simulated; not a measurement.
{"formula": "Ca2Pt4InSn3", "space_group": "P-4m2", "property": "relaxed structure and formation energy", "method": {"name": "r²SCAN", "program": "our DFT code", "known_error": "On alloys and other crystals with few anions or none in our tests, it missed measured formation enthalpies by 0.05 eV per atom and volumes by 1.5% on average. Its competing phases and elements may have used any of our builds. Put on one zero, their energies agreed within 0.13 meV per atom in nine of ten, but about one magnetic run in fifty ended in another state."}, "notes": ["A learned potential took the relaxation's first steps, and DFT finished it. No distortion of lower symmetry was looked for, except any that an order of spins or orbitals brings, so the crystal may be unstable against one.", "The values with spin–orbit coupling rest on a further run, with no atom moved. All the others leave it out. In our tests on six compounds, our DFT code and VASP differed by 0.01 eV per atom on average in the coupling's effect on the formation energy.", "The hull is built from a list of measured and predicted phases of these elements, in the same method. Most of those were relaxed by a learned potential and then loosely by DFT, which in a few left the potential's cell as it was.", "In our tests the cohesive energies of 22 transition metals missed by 0.4 eV per atom on average, and a compound carries its elements' errors in proportion.", "The states at the Fermi level are averaged over about 0.1 eV.", "A label such as Pt1 counts that element's sites, in the structure's order.", "The formation energy is relative to fcc Ca, fcc Pt, tetragonal In and grey Sn.", "Our list of phases has no other structure of this formula, so none was compared.", "r²SCAN puts grey tin, the reference for Sn, about 0.1 eV per atom too far below white tin, the metal (against the real difference in Mehl et al., arXiv:2010.07168). So a metal's formation energy can be about 0.1 eV too high for each Sn atom, as our fit to measured intermetallics also finds, with a wide scatter. That changes its energy above the hull only where elemental Sn is a competing phase."], "structure": {"cell": {"a": 4.501, "c": 10.978}, "sites": [["Ca", "2g", 0, 0.5, 0.2434], ["Pt", "1a", 0, 0, 0], ["Pt", "1b", 0.5, 0.5, 0], ["Pt", "2g", 0, 0.5, 0.6361], ["In", "1c", 0.5, 0.5, 0.5], ["Sn", "1d", 0, 0, 0.5], ["Sn", "2g", 0, 0.5, 0.8717]], "relaxed_in": "r²SCAN", "before_relaxation": {"source": "a calculated one from the Alexandria database", "space_group": "P-4m2", "cell": {"a": 4.5, "c": 11.218}, "sites": [["Ca", "2g", 0, 0.5, 0.2436], ["Pt", "1a", 0, 0, 0], ["Pt", "1b", 0.5, 0.5, 0], ["Pt", "2g", 0, 0.5, 0.6378], ["In", "1c", 0.5, 0.5, 0.5], ["Sn", "1d", 0, 0, 0.5], ["Sn", "2g", 0, 0.5, 0.8702]]}}, "values": {"formation_energy_eV_per_atom": -0.798, "energy_above_hull_meV_per_atom": 53, "cohesive_energy_eV_per_atom": 4.7, "band_gap_eV": 0.0, "states_at_fermi_level_per_eV_per_atom": 0.47, "unenhanced_sommerfeld_coefficient_mJ_per_K2_per_mol_of_atoms": 1.1, "density_g_per_cm3": 9.94, "volume_Å3_per_atom": 22.24, "magnetic_order": "none", "formation_energy_with_spin_orbit_eV_per_atom": -0.769, "band_gap_with_spin_orbit_eV": 0.0, "states_at_fermi_level_with_spin_orbit_per_eV_per_atom": 0.47, "dimensions_of_bonding": 3, "is_polar": false, "nearest_neighbours_Å": {"Pt–Sn": 2.59, "Pt–In": 2.7, "Ca–Sn": 3.42}, "neighbours": {"Ca": "6 Sn (4 at 3.42 and 2 at 3.61 Å), 8 Pt (4 at 3.45 and 4 at 3.49 Å) and 2 In at 3.61 Å [1 more Sn at 4.08 Å]", "Pt1 and Pt2": "4 Sn at 2.65 Å, 4 Pt at 3.18 Å and 4 Ca at 3.49 Å", "Pt3": "3 Sn (1 at 2.59 and 2 at 2.70 Å), 2 In at 2.70 Å and 4 Ca at 3.45 Å", "In": "4 Pt at 2.70 Å, 4 Sn at 3.18 Å and 4 Ca at 3.61 Å [distorted cuboctahedron]", "Sn1": "4 Pt at 2.70 Å, 4 In at 3.18 Å and 4 Ca at 3.61 Å [distorted cuboctahedron]", "Sn2": "5 Pt (1 at 2.59 and 4 at 2.65 Å) and 4 Ca at 3.42 Å [1 more Ca at 4.08 Å]"}, "lowest_mixture_of_other_formulas": [{"formula": "CaPtSn", "space_group": "Pnma", "share_of_atoms": 0.6, "formation_energy_eV_per_atom": -1.0, "structure_is_from": "the Materials Project"}, {"formula": "Pt3In2Sn", "space_group": "Cmcm", "share_of_atoms": 0.3, "formation_energy_eV_per_atom": -0.633, "structure_is_by_analogy": true}, {"formula": "PtSn", "space_group": "P6_3/mmc", "share_of_atoms": 0.1, "formation_energy_eV_per_atom": -0.607, "structure_is_from": "the Materials Project"}], "energy_above_that_mixture_meV_per_atom": 53}, "notes_on_the_results": {"notes": ["No lower state came from starting with parallel or opposed spins."]}, "run_times": {"relaxation_and_ground_state": ["The learned potential PET-MAD, first guess at the structure, which DFT may not use (10 atoms): 10 s on 4 vCPUs (Intel Xeon).", "Our DFT code, r²SCAN single point, 8 runs: from 24 s (10 atoms, 144 k-points, light settings) to 99 s (20 atoms, 72 k-points, spin-polarised, light settings) on 4 vCPUs (Intel Xeon), summing to 5.8 min.", "Our DFT code, r²SCAN single point, 2 runs (20 atoms, 72 k-points, spin-polarised, light settings): 32 to 35 s each on 16 vCPUs (Intel Xeon).", "Our DFT code, r²SCAN relaxation (10 atoms, 192 k-points, 6 steps): 19 s on 16 vCPUs (Intel Xeon).", "Our DFT code, r²SCAN single point with band energies (10 atoms, 196 k-points, bands at 121 k-points): 24 s on 16 vCPUs (Intel Xeon).", "Our DFT code, r²SCAN single point with density of states (10 atoms, 147 k-points, 1,176-point k-mesh for the density of states): 26 s on 16 vCPUs (Intel Xeon).", "Our DFT code, r²SCAN+SOC single point with density of states (10 atoms, 147 k-points, 1,176-point k-mesh for the density of states): 28 s on 16 vCPUs (AMD EPYC).", "Together these used 68 vCPU-minutes."]}}